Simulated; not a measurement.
{"formula": "La3PdAg2In3", "space_group": "P-62m", "property": "surface energy and work function", "of": {"face": "(1 0 -1 0)", "termination": "La, with Ag at 0.50 Å beneath it as cut"}, "method": {"name": "r²SCAN on a slab", "program": "dft", "known_error": "In our r²SCAN tests, work functions were 0.2 eV too low on average and up to 0.7 (37 faces of 16 crystals), and five elements' mean surface energies within 21% of measurement; compounds' are untested."}, "notes": ["The surface stress is rough: in our test on one face of a metal, it went from 0.8 to 1.9 N/m with the mesh and the thickness.", "The cut breaks 11.7 La–Ag (3.22 Å), 11.7 La–In (3.52 Å) and 5.9 Ag–In (3.01 Å) bonds per nm², for the two new faces together.", "The slab is bare and stoichiometric. A learned potential (PET-OMat) chose its cut and starting positions, from which r²SCAN relaxed it. A reconstruction may have been missed, and no other thickness was tried."], "structure": {"cell": {"a": 7.732, "c": 4.404}, "sites": [["La", "3f", 0.4072, 0, 0], ["Pd", "1a", 0, 0, 0], ["Ag", "2d", "1/3", "2/3", 0.5], ["In", "3g", 0.7619, 0, 0.5]], "relaxed_in": "r²SCAN", "starting_structure": "a calculated one from the Open Quantum Materials Database", "slab": {"atoms": 18, "thickness_A": 13.4, "surface_cell": {"a": 4.4, "b": 7.73, "gamma": 90.0}}}, "values": {"surface_energy_J_per_m2": 1.0, "work_function_eV": 2.73, "tensile_surface_stress_averaged_over_directions_N_per_m": 0.4, "outer_atoms_move_out_from_slab_middle_A": {"La": -0.21}}, "ground_state": {"method": "r²SCAN", "program": "dft", "energy_above_hull_meV_per_atom": 29, "magnetic_order": "none"}, "run_times": {"this_property": ["The learned potential PET-OMat, first guess at the structure, which DFT may not use (9 atoms): 10 s on 4 vCPUs (AMD EPYC).", "The learned potential PET-OMat, screening and relaxations of candidate slabs, 4 runs (at most 112 atoms): from 20 s (1 face) to 3.0 min (11 faces) on 16 vCPUs (AMD EPYC), summing to 4.7 min.", "r²SCAN relaxation in a fixed cell, 4 runs (cell with vacuum): from 17 s (27 atoms, 25 k-points, 5 steps) to 3.2 min (54 atoms, 18 k-points, 5 steps) on 16 vCPUs, summing to 5.7 min.", "r²SCAN single point, 5 runs: from 39 s (27 atoms, 49 k-points, cell with vacuum) to 2.9 min (54 atoms, 39 k-points, cell with vacuum) on 16 vCPUs, summing to 7.7 min.", "r²SCAN single point, 3 runs (9 atoms): from 46 s (735 k-points) to 2.6 min (1,105 k-points) on 4 vCPUs (Intel Xeon), summing to 5.6 min.", "Together these used 5.2 vCPU-hours.", "These runs were for 4 cuts of its faces together."]}}